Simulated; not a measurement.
{"formula": "Ba2AuGa3", "space_group": "Fmmm", "property": "optical response and colour of a metal", "method": {"name": "r²SCAN", "program": "dft", "known_error": "In our tests on 21 metals, its reflectance near 633 nm missed the measured one by 4 percentage points in the median, but by 19 to 28 in copper, TiN and AuAl₂, and in an earlier test by 38 in VN."}, "notes": ["The spectrum is that of independent particles, without local fields or spin–orbit coupling. The free electrons' damping isn't calculated, but taken as 0.1 eV. The transitions between bands are smeared by 0.1 eV, and their lifetimes, which would smooth peaks and dips, are left out.", "A reflectance is a flat surface's at normal incidence, and the colour is that of its mirror reflection in daylight. They and ε are means over polarisations. The film is free-standing and has that mean ε, and the sunlight is AM1.5G. The sphere is far smaller than the wavelength, and a value for a range is a mean over photon energy. The dip is the lowest clear local minimum from 390 to 750 nm, and its place is only rough.", "The lowest plasmon is taken as the first energy at which ε₁ rises through zero with an ε₂ under 2, or under 5 if that zero is sharp. The strongest peak of energy loss can lie far higher. Over 8 eV ε₁ often grazes zero, so the plasmon can be many eV wide, and another zero could have counted. Its energy hasn't been tested against measurement."], "structure": {"cell": {"a": 8.996, "b": 9.836, "c": 15.562}, "sites": [["Ba", "8f", 0.25, 0.25, 0.25], ["Ba", "8h", 0, 0.2314, 0], ["Au", "8i", 0, 0, 0.1675], ["Ga", "8i", 0, 0, 0.3373], ["Ga", "16n", 0.2395, 0, 0.4183]], "relaxed_in": "r²SCAN", "starting_structure": "a calculated one from the Alexandria database"}, "values": {"unscreened_plasma_energy_of_free_electrons_eV": 3.41, "least_unscreened_plasma_energy_over_polarisations_eV": 1.76, "polarisation_of_plasmon_and_onset": "along c", "lowest_plasmon_eV": 9.87, "interband_onset_eV": null, "reflectance_percent": {"450 nm": 36, "550 nm": 50, "633 nm": 56, "650 nm": 56}, "permittivity_at_633_nm": {"ε1": -5.3, "ε2": 10}, "dip_in_reflectance": {"wavelength_nm": 490, "reflectance_percent": 30}, "interband_ε2": {"0.5 eV": 27, "0.75 eV": 30, "1 eV": 26, "1.25 eV": 24, "1.5 eV": 20, "2 eV": 9.6, "3 eV": 8.3, "5 eV": 6.3}, "plasmonic_quality_−ε1/ε2_at_633_nm": 0.52, "colour_CIELAB": {"L*": 75, "a*": 6, "b*": 15, "C*": 16}, "sunlight_absorbed_by_an_opaque_piece_percent": 47, "daylight_through_a_10_nm_film_percent": 49, "width_of_hyperbolic_range_eV": 0.0, "absorption_of_a_small_sphere_in_water_um2_per_um3": {"400 to 700 nm": 24, "700 to 1350 nm": 6.2}, "mean_interband_ε2_from_800_to_2500_nm": 26}, "ground_state": {"method": "r²SCAN", "program": "dft", "energy_above_hull_meV_per_atom": 47, "magnetic_order": "none"}, "notes_on_the_results": {"notes": ["The free electrons' plasma energy is 3.41 eV (3.9 along a, 1.8 along b and 4.0 along c). The plasmon is given for light polarised along c, where the crystal conducts best. That polarisation's ε₁ first rises through zero at 2.52 eV, but with an ε₂ of 6.6 that is too damped to count as a plasmon. The lowest zero that is sharp, or has little loss, is the plasmon at 9.87 eV.", "Up to 8 eV, the mean ε₂ of the transitions between bands has local peaks of 8.5 at 2.9 eV and 7.7 at 4.7 eV. For light polarised along c, the ε₂ of the transitions between bands is already over 1 at 0.3 eV, the lowest energy that is looked at, so no onset is given. A clear window, in which it stays under 1 just above the plasmon, is looked for only where the plasmon lies under 5 eV.", "At 633 nm, by axis, ε is −9.5 + 10i along a, 3.3 + 8.5i along b and −9.5 + 11i along c. Depending on the polarisation, it reflects 67% along a, 34% along b and 66% along c, a contrast of 33 points.", "Between 0.5 and 5 eV, a small sphere of it in water absorbs with its most prominent peak at 2.38 eV, where its cross-section for each volume is 38 μm² per μm³ and ε is −2.8 + 5.0i for the polarisation that absorbs most. By 5 eV that cross-section has risen further, to 84. The sphere's plasmon needs ε₁ near −3.5 and a small ε₂.", "From 2.75 eV to 5.17 eV, ε₁ is negative for one polarisation and positive for another, and that is the widest of several such stretches. But to count as hyperbolic it has to be larger in size than ε₂ in both, and no such range is 0.05 eV wide. Within that stretch it comes nearest at 3.68 eV, where ε is −2.1 + 6.0i along a, 6.6 + 6.1i along b and −2.9 + 6.4i along c."]}, "run_times": {"this_property": ["r²SCAN single point with independent-particle optics (12 atoms, 192 k-points, 48-point k-mesh for the optics, 193 bands, k·p interpolation between the k-points): 2.4 min on 4 vCPUs (AMD EPYC)."]}}